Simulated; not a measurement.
{"formula": "TlU2O6", "space_group": "Imma", "property": "magnetic ground state among collinear orders", "method": {"name": "r²SCAN+U (U = 1 eV on uranium)", "program": "dft", "known_error": "On oxides and halides of Ce and uranium we have tested it on only two measured magnets, which are too few to give its error."}, "notes": ["The moments are spins alone, and a site's is that within a sphere whose radius is about 0.4 of its atom's shortest bond.", "A label such as U2 counts that element's sites, in the structure's order.", "The values with spin–orbit coupling rest on a further run, with no atom moved and the spins started along c. All the others leave it out. A small change in an actinide's spin doesn't show that the coupling matters little.", "The moments on uranium are the spins alone, without the orbital moment, which opposes the spin and is usually as large or larger. The real moments on uranium, and their order, may be quite different, or they may vanish.", "In our tests on UO₂, CeO₂ and CeF₃, the gap in r²SCAN+U was about 1 to 3 eV too narrow (against the measured gaps in Chen and Kaltsoyannis, J. Phys. Chem. C 126, 11426, 2022; Lukens et al., Chemical Science, 2023; and Itoh et al., Journal of Luminescence, 2009).", "With spin–orbit coupling a gap in r²SCAN+U is usually too narrow, so it needn't be nearer the real one than the gap without.", "With a U, an order of the f orbitals can distort a crystal far more than it really does."], "caution": "Some of these results are doubtful; see the notes after them.", "values": {"magnetic_order": "antiferromagnetic", "kind_of_order_is_decided_in_this_method": true, "net_moment_μB_per_formula_unit": 0.0, "site_moments_μB": {"U2": [0.91, -0.91]}, "with_spin_orbit": {"sizes_of_spin_moments_μB": {"U": {"from": 0.0, "to": 0.84}}}, "without_it_on_the_same_k_points": {"sizes_of_spin_moments_μB": {"U": {"from": 0.0, "to": 0.91}}}, "list_of_orders": [{"order": "the ground state's order (spins opposed in all of the U2–U2 pairs at 3.94 Å and all at 6.90 Å)", "energy_meV_per_magnetic_atom": -2.6}, {"order": "spins opposed in all of the U2–U2 pairs at 3.94 Å and half at 6.90 Å", "energy_meV_per_magnetic_atom": -2.6}, {"order": "spins opposed in all of the U2–U2 pairs at 3.94 Å and none at 6.90 Å", "energy_meV_per_magnetic_atom": -2.5}, {"order": "spins opposed in half of the U2–U2 pairs at 3.94 Å and half at 6.90 Å", "energy_meV_per_magnetic_atom": -1.2}, {"order": "parallel spins", "energy_meV_per_magnetic_atom": 0}]}, "structure": {"cell": {"a": 7.884, "b": 7.962, "c": 11.277}, "sites": [["Tl", "4e", 0, 0.25, 0.5522], ["U", "4a", 0, 0, 0], ["U", "4c", 0.25, 0.25, 0.25], ["O", "4e", 0, 0.25, 0.3239], ["O", "4e", 0, 0.25, 0.941], ["O", "16j", 0.188, 0.0613, 0.1204]], "relaxed_in": "r²SCAN+U (U = 1 eV on uranium)", "starting_structure": "a calculated one from the Alexandria database"}, "ground_state": {"method": "r²SCAN+U", "program": "dft", "energy_above_hull_meV_per_atom": 56}, "notes_on_the_results": {"notes": ["By their coarse meshes of k-points, the list's energies can be several meV off.", "The crystal's relaxation moved far from the starting structure.", "The crystal's relaxation began in space group Fd-3m with 18 atoms in the primitive cell, and didn't keep that symmetry.", "Spins are opposed in all of the U2–U2 pairs at 3.94 Å. The spins form alternating (101) layers, 3.2 Å apart. In the usual cubic axes of the undistorted crystal, they are (111) layers.", "This is the lowest state found from eight collinear starts. The list's distances and energies, per magnetic atom, are from rougher runs with fewer k-points, on the structure relaxed from parallel spins. With the two compared states relaxed and with the full k-points, this state lies 2.6 meV per magnetic atom below parallel spins. The list leaves out further states, from 0.0 up. The atoms that count as magnetic here are half of the U.", "The electrons with a U may settle in several states, and this is the lowest that a search found in this cell. The orbitals with a U have less symmetry than the starting structure, and the atoms were free to follow."]}}